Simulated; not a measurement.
{"property": "binding of a point defect to a dislocation", "host": "C", "host_structure": "diamond-cubic", "dislocation": "Lomer edge dislocation", "burgers_vector": "1/2⟨110⟩, 2.52 Å long", "line": "⟨110⟩", "glide_plane": "{001}", "form": "5/7 ring (rings as seen along the line)", "defect": "Co in place of C", "series": ["Substitutes for C, and its vacancy, at the Lomer edge dislocation in diamond, by defect", "Co in place of C at the dislocations of diamond, by dislocation", "Substitutional Co at the Lomer edge dislocation in diamond-cubic elements, by host"], "definition": "The defect's energy in the perfect crystal less that at its best place found at the core, each over the same cell without it, so that a positive value means attraction. The defect is defined by the atoms added and removed, and may take any shape. The main value has the Fermi level at the middle of each method's own gap, and on each side the charge that HSE06 makes stable there, among those found. The cores' own bands keep their filling.", "cell": "A periodic cell of 560 atoms, 10.1 Å long along the line, has two straight dislocations of opposite sign. Each lies 12 Å from the nearest other, and the cell was strained to cancel its mean stress, except along the line. One dislocation takes the defect.", "method": "Plane-wave PAW DFT in our DFT code, at 0 K, with no vibrations or spin–orbit coupling. Every run has a cutoff of 330 eV (the middle of its fade, and below the program's default for many elements) and Gaussian smearing of 0.01 eV. r²SCAN relaxed the structures, at its own lattice. The values in HSE06 and a dielectric-dependent r²SCAN hybrid (17.3% exact exchange, which is 1/ε∞ in r²SCAN) are single points on those. Each supercell's energy follows our DFT code's search for lower electronic states, magnetic ones included. The reference is a perfect supercell of 576 atoms with the same length along the line. Forces are under 0.02 eV/Å, at the k-point (¼, ¼, ¼). Charged cells have Kumagai and Oba's correction, with r²SCAN's static permittivity (a mean of 5.8), and the two cells are aligned by the potential at the atoms farthest from the cores. A charge counts only where our own test finds its carriers bound to the defect, and not spread through the cell or along a core. A carrier that only a hybrid's own relaxation would trap is missed.", "search": "At the core the learned potential PET-OMat made 57 relaxations, from unlike sites and from random leaps. At each charge of the main search another learned potential relaxed 36 starts. DFT relaxed 8 structures: the lowest of those and some sites picked for their strain or bonding, and at other charges its own lowest. The perfect crystal was searched likewise, with 5 in DFT.", "known_errors": "This kind of calculation missed its small check against measurements. In Si, r²SCAN binds neutral O 44% and neutral B 90% more strongly than measured, and neutral Au 53% more weakly, though measurements average over sites. A weaker check of sites, mostly against images of nitride alloys, passed with 9 of 10: in eight cases in GaN, AlN and diamond (four from one experiment) r²SCAN puts the solute on the observed side of the core, as its size alone would, and in GaN it picks the dislocation that gathers more Al, but not the one that gathers more Mg. Binding energies in other hosts, and the charge levels, are unchecked. In 15 repeats, a cell with 1.8 times the atoms changed r²SCAN's binding by 0.025 eV (3%) on average, and by up to 0.08 eV (20%) for a charged dopant in GaAs. In 5, a longer line changed it by 0.016 eV (1%) on average. In 29 random cases, two searches from different seeds, one twice as wide and neither with exchanges of atoms, gave main values within 0.05 eV in 25. For a vacancy and an interstitial in SiC they differed by 0.6 and 0.7 eV (19 and 66%). In 6 cases the energy at some charge differed by over 0.1 eV, so the other charges and the levels are less sure. On 67 bindings in 14 semiconductors, r²SCAN in VASP differed by 0.024 eV (2%) on average, and at most by 0.18 eV (43%), for Cu in InP. That leaves out five in which VASP ended in another spin state, and those in which it gave no value. In 58 tests of r²SCAN, PBEsol and RPBE on small cells, these settings gave forces within 0.5% of those at 600 eV with the default cores.", "doubts": ["Some of these results are doubtful; see the notes after them."], "charge": {"at_the_core": -1, "in_the_perfect_crystal": 0}, "binding_energy_eV": {"r²SCAN": 5.01, "HSE06": 5.4, "dielectric-dependent r²SCAN hybrid": 5.48}, "agreement": "All find attraction. They span 0.47 eV, or 9% of their mean size.", "by_charge": {"+1": {"r²SCAN at the core": "4 C at 1.80–1.94 Å, 0.0 μB", "r²SCAN in the perfect crystal": "4 C at 1.74 Å, 0.0 μB", "binding_eV": {"r²SCAN": 3.45, "HSE06": 3.41}}, "0": {"r²SCAN at the core": "4 C at 1.82–1.91 Å, 1.0 μB", "r²SCAN in the perfect crystal": "4 C at 1.73–1.75 Å, 1.0 μB", "binding_eV": {"r²SCAN": 4.84, "HSE06": 4.95}}, "−1": {"r²SCAN at the core": "4 C at 1.82–1.92 Å, 2.0 μB", "r²SCAN in the perfect crystal": "4 C at 1.75 Å, 2.0 μB", "binding_eV": {"r²SCAN": 5.78, "HSE06": 6.02}}, "−2": {"r²SCAN at the core": "4 C at 1.83–1.90 Å, 1.0 μB", "r²SCAN in the perfect crystal": "4 C at 1.76–1.77 Å, 3.0 μB", "binding_eV": {"r²SCAN": 6.49, "HSE06": 6.46}}}, "charge_levels": {"about": "Transitions between the charges that count, in eV above the perfect crystal's valence edge, so with no shallow, hydrogen-like ones. HSE06 has only the charges that r²SCAN makes stable in or near its gap, at the core or in the crystal. The core's are given only within the window in which the clean core stays neutral, as judged by the clean array's bands and by opening a bond to trap two carriers.", "r²SCAN": {"crystal's_gap": 4.38, "in_the_perfect_crystal": {"+1/0": 1.6, "0/−1": 2.96, "−1/−2": 4.2}, "window": [0.05, 3.5], "at_the_core": {"+1/0": 0.21, "0/−1": 2.02}, "binding_eV_with_the_Fermi_level_at_the_window's_ends": [3.45, 5.79]}, "HSE06": {"crystal's_gap": 5.29, "in_the_perfect_crystal": {"+1/0": 1.86, "0/−1": 3.27, "−1/−2": 4.59}, "window": [0.03, 4.49], "at_the_core": {"+1/0": 0.31, "0/−1": 2.2, "−1/−2": 4.16}, "binding_eV_with_the_Fermi_level_at_the_window's_ends": [3.41, 6.36]}}, "by_place": {"about": "r²SCAN's binding at each unlike place that it relaxed, with the charge 0 there and in the perfect crystal. ", "columns": ["x from the core's middle (Å)", "y", "the clean site's volume (% over the crystal's)", "nearest atoms", "binding (eV)"], "rows": [[0.0, -1.3, 29.4, "4 C at 1.82–1.91 Å", 4.84], [6.3, -4.4, 0.6, "4 C at 1.74–1.75 Å", 0.43, "between the dislocations"], [0.0, 3.4, -14.0, "4 C at 1.68–1.69 Å", -2.6]]}, "structures_in_r²SCAN": {"about": "Of the main states. Atoms are given in Å from the guest, with z along the line, and at the core y normal to {001}. The crystal's nearest neighbours are 1.54 Å apart. A Löwdin charge depends on its basis, and suits only a comparison of the two places.", "clean_core": {"period_ang": 2.52, "in_5.03_ang_of_line": {"rings_of_3_4_5_or_7_atoms": {"5": 4, "7": 4}, "atoms_without_their_four_usual_neighbours": {}}, "shortest_and_longest_bonds_ang": {"C–C": [1.44, 1.79]}, "least_and_greatest_bond_angle_deg": [98, 129]}, "at_the_core": {"ang_from_the_core's_middle": 1.4, "side": "away from the extra half-plane (stretched)", "clean_site's_Voronoi_volume_percent_over_the_crystal's": 29.4, "clean_site's_neighbours": {"C": 4}, "electron's_potential_energy_at_the_clean_site_over_the_far_atoms'_eV": -0.71, "nearest_atoms": "4 C at 1.82–1.92 Å", "ang_off_its_site": 0.17, "host_atoms_that_moved_over_0.3_bonds": 0, "Lowdin_charge_e": 0.93, "moment_added_to_the_cell_muB": 2.0, "guest's_Hirshfeld_moment_muB": 1.42, "charge_correction_eV": 0.19, "atoms": ["Co 0.00 0.00 0.00", "C 0.00 -1.23 1.34", "C 0.00 -1.23 -1.34", "C 1.74 0.82 0.00", "C -1.74 0.82 0.00", "C 0.00 -0.19 -2.50", "C 0.00 -0.19 2.50", "C 1.80 1.63 -1.26", "C -1.80 1.64 -1.26", "C 1.80 1.63 1.26", "C -1.80 1.63 1.26"]}, "in_the_perfect_crystal": {"nearest_atoms": "4 C at 1.73–1.75 Å", "ang_off_its_site": 0.1, "host_atoms_that_moved_over_0.3_bonds": 0, "Lowdin_charge_e": 0.88, "moment_added_to_the_cell_muB": 1.0, "guest's_Hirshfeld_moment_muB": 0.5, "relaxation_volume_from_the_cell's_pressure_ang3": 7.9, "atoms": ["Co 0.00 0.00 0.00", "C 0.79 -0.71 1.36", "C -0.07 1.73 -0.11", "C 0.76 -0.63 -1.44", "C -1.63 -0.63 -0.07", "C -0.03 -0.08 2.48", "C 1.42 2.03 -0.08", "C -0.78 2.04 1.19", "C 2.17 -0.08 1.21", "C -2.24 -0.07 1.20", "C 2.16 -0.07 -1.34", "C -0.78 2.06 -1.36", "C 0.71 -2.18 1.23", "C -0.03 -0.06 -2.60", "C -2.24 -0.06 -1.34", "C -1.51 -2.14 -0.07", "C 0.70 -2.14 -1.34"]}}, "notes_on_the_results": {"doubts": ["So whatever happens over about 5 Å from a core may owe more to the cell than to a lone dislocation."]}, "run_times": ["r²SCAN relaxation of the host alone in the dipole's cell, with a search for lower electronic states, in our DFT code (560 atoms): 339 s on 8 vCPUs (AMD EPYC).", "a search of a defect's sites and shapes, with the learned potential PET-OMat, 2 runs (560 to 576 atoms): 329 to 492 s each on 16 vCPUs (AMD EPYC).", "r²SCAN relaxation of the defect in the dipole's cell, with a search for lower electronic states, in our DFT code, 8 runs (560 atoms): 19 to 28 s each on one H100.", "relaxations with a learned potential, and not DFT, 8 runs (560 to 576 atoms): 8 to 18 s each on one shared H100.", "HSE06 single point of the defect in the dipole's cell, with a search for lower electronic states, in our DFT code, 4 runs (560 atoms): 47 to 79 s each on one H100.", "HSE06 single point of the host alone in the dipole's cell, with a search for lower electronic states, in our DFT code (560 atoms): 21 s on one H200.", "r²SCAN relaxation of carriers that the clean core traps, in the dipole's cell, with a search for lower electronic states, in our DFT code, 2 runs (560 atoms): 445 to 2,390 s each on 8 vCPUs (AMD EPYC).", "dielectric-dependent r²SCAN hybrid single point of the defect in the dipole's cell, with a search for lower electronic states, in our DFT code (560 atoms): 95 s on one H100.", "dielectric-dependent r²SCAN hybrid single point of the host alone in the dipole's cell, with a search for lower electronic states, in our DFT code (560 atoms): 33 s on one H200.", "r²SCAN relaxation of the host alone in the perfect supercell, with a search for lower electronic states, in our DFT code (576 atoms): 261 s on 8 vCPUs (AMD EPYC).", "r²SCAN relaxation of the defect in the perfect supercell, with a search for lower electronic states, in our DFT code, 5 runs (576 atoms): 18 to 27 s each on one H100.", "HSE06 single point of the defect in the perfect supercell, with a search for lower electronic states, in our DFT code, 4 runs (576 atoms): 28 to 58 s each on one H100.", "HSE06 single point of the host alone in the perfect supercell, with a search for lower electronic states, in our DFT code (576 atoms): 25 s on one H200.", "dielectric-dependent r²SCAN hybrid single point of the defect in the perfect supercell, with a search for lower electronic states, in our DFT code (576 atoms): 57 s on one H100.", "dielectric-dependent r²SCAN hybrid single point of the host alone in the perfect supercell, with a search for lower electronic states, in our DFT code (576 atoms): 42 s on one H200."]}